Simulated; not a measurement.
{"formula": "C7H6N4", "space_group": "P2_1/c", "property": "Bader charges", "method": {"name": "r²SCAN+rVV10, with Bader's analysis of the density", "program": "our DFT code", "known_error": "In our tests on over 100 crystals, our DFT code's and VASP's mean charges of an element differed by 0.01 e in the median, and by about 0.3 e at most, in perchlorates, where our DFT code's match a calculation with all the electrons."}, "notes": ["Sites are numbered by element in the order of the structure's list, and are given only where an element's atoms differ by 0.05 e or more.", "A Bader charge is not an oxidation state: in a salt it's usually smaller, and in an alloy it also counts how the atoms share the space.", "Our own script averages the atoms' charges, and gives any maximum of the density on a bond between two like atoms of a non-metal or metalloid to those atoms.", "The remaining notes are on the crystal's structure and ground state.", "In a crystal of molecules, the gap in r²SCAN+rVV10 was typically 35 to 45% narrower than by G₀W₀ in our tests."], "values": {"mean_charges_e": {"C": 0.18, "H": 0.1, "N": -0.46}, "charges_of_unlike_sites_e": {"C1": -0.03, "C2": -0.02, "C3": -0.02, "C4": 0.0, "C5": -0.03, "C6": 0.3, "C7": 1.05, "H1": 0.07, "H2": 0.09, "H3": 0.08, "H4": 0.09, "H5": 0.09, "H6": 0.19, "N1": -0.92, "N2": -0.09, "N3": -0.73, "N4": -0.12}, "mean_basin_volumes_Å3": {"C": 10.4, "H": 6.1, "N": 13.1}}, "structure": {"cell": {"a": 4.091, "b": 10.828, "c": 14.987, "beta": 100.5}, "sites": [["C", "4e", 0.0054, 0.2035, 0.4647], ["C", "4e", 0.0397, 0.6847, 0.3704], ["C", "4e", 0.1149, 0.1241, 0.0669], ["C", "4e", 0.1501, 0.6416, 0.9735], ["C", "4e", 0.1372, 0.1792, 0.9844], ["C", "4e", 0.1712, 0.6982, 0.8916], ["C", "4e", 0.4328, 0.6768, 0.7534], ["H", "4e", 0.0263, 0.1582, 0.4014], ["H", "4e", 0.058, 0.6405, 0.3067], ["H", "4e", 0.2212, 0.0335, 0.0835], ["H", "4e", 0.2575, 0.5512, 0.9892], ["H", "4e", 0.2587, 0.1315, 0.9358], ["H", "4e", 0.401, 0.7295, 0.2287], ["N", "4e", 0.3347, 0.6356, 0.829], ["N", "4e", 0.4246, 0.5161, 0.8402], ["N", "4e", 0.419, 0.0859, 0.782], ["N", "4e", 0.4289, 0.512, 0.2263]], "relaxed_in": "r²SCAN+rVV10", "starting_structure": "a measured one from the Crystallography Open Database"}, "ground_state": {"method": "r²SCAN+rVV10", "program": "our DFT code", "energy_above_hull_meV_per_atom": 297, "magnetic_order": "none"}, "notes_on_the_results": {"notes": ["The remaining notes are on the crystal's structure and ground state.", "Its volume ends 8% smaller than in the measured structure from which it began. The calculation leaves out thermal and zero-point expansion."]}, "run_times": {"this_property": ["Our DFT code, r²SCAN+rVV10 single point with Bader charges (68 atoms, 64 k-points): 52 s on 16 vCPUs (Intel Xeon)."]}}